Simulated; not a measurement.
{"formula": "LaGaO3", "space_group": "R-3c", "property": "Bader charges", "method": {"name": "r²SCAN, with Bader's analysis of the density", "program": "our DFT code", "known_error": "In our tests on over 100 crystals, our DFT code's and VASP's mean charges of an element differed by 0.01 e in the median, and by about 0.3 e at most, in perchlorates, where our DFT code's match a calculation with all the electrons."}, "notes": ["A Bader charge is not an oxidation state: in a salt it's usually smaller, and in an alloy it also counts how the atoms share the space.", "Our own script averages the atoms' charges, and gives any maximum of the density on a bond between two like atoms of a non-metal or metalloid to those atoms.", "The remaining notes are on the crystal's structure and ground state.", "The gap in r²SCAN is typically 20 to 30% too narrow, by our tests."], "structure": {"cell": {"a": 5.531, "c": 13.351}, "sites": [["La", "6a", 0, 0, 0.25], ["Ga", "6b", 0, 0, 0], ["O", "18e", 0.4389, 0, 0.25]], "relaxed_in": "r²SCAN", "starting_structure": "a calculated one from the Materials Project"}, "values": {"mean_charges_e": {"La": 2.15, "Ga": 2.0, "O": -1.39}, "mean_basin_volumes_Å3": {"La": 17.3, "Ga": 6.6, "O": 11.7}}, "ground_state": {"method": "r²SCAN", "program": "our DFT code", "energy_above_hull_meV_per_atom": 0, "magnetic_order": "none"}, "run_times": {"this_property": ["Our DFT code, r²SCAN single point with Bader charges (10 atoms, 7×7×7 k-mesh): 51 s on 4 vCPUs (AMD EPYC)."]}}